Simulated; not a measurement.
{"material": "amorphous Al₆₁Mg₁₇Ge₁₄Si₈ oxide", "nominal_atomic_percent": {"Al": 24.16, "Ge": 5.54, "Mg": 6.73, "O": 60.4, "Si": 3.17}, "how_its_cells_were_made": "The learned potential PET-MAD-S 1.6 cooled 6 melts of about 99 atoms (starting temperature 3000 to 3400 K) at 65 to 74 K/ps, with its pressure corrected to DFT's, to 45% of their starting temperature, and then to 300 K in a few ps. VASP, in r²SCAN+rVV10 without spin, then relaxed each glass's atoms and volume at 0 K. Springs kept the hot anions from pairing. So fast a quench leaves more disorder than a real glass has, and the composition may really crystallise or unmix.", "cell": "Number 2 of 6. One cell's values scatter about the glass's.", "atoms_in_the_cell": {"Al": 24, "Ge": 5, "Mg": 7, "O": 59, "Si": 3}, "structure": {"method": "A learned potential's quench, last relaxed in r²SCAN+rVV10 by our DFT code.", "cubic_cell_side_angstrom": 10.417, "positions_angstrom": {"Al": [[9.48, 8.53, 5.68], [4.76, 2.53, 0.29], [5.59, 4.79, 4.44], [8.33, 7.28, 0.93], [1.47, 5.56, 3.39], [0.98, 1.57, 1.73], [7.08, 9.85, 4.38], [7.13, 7.49, 8.21], [0.35, 5.41, 7.7], [2.47, 2.89, 4.37], [9.66, 9.51, 2.7], [1.73, 2.73, 7.24], [5.61, 1.67, 3.2], [7.9, 2.92, 0.57], [8.13, 10.14, 7.31], [8.65, 1.91, 3.11], [1.19, 10.01, 6.72], [10.38, 3.67, 9.78], [5.58, 1.13, 8.04], [0.09, 8.36, 8.83], [1.94, 8.72, 4.15], [3.29, 0.48, 2.45], [10.06, 3.71, 5.16], [4.64, 3.78, 7.09]], "Ge": [[3.58, 4.84, 9.27], [3.05, 6.33, 5.85], [8.22, 5.87, 6.01], [5.16, 8.54, 10.37], [7.93, 10.16, 10.29]], "Mg": [[7.02, 4.85, 9.21], [2.06, 8.79, 1.22], [2.68, 0.35, 9.32], [3.36, 8.01, 8.34], [3.69, 5.37, 1.88], [7.11, 2.32, 5.57], [8.62, 5.23, 2.97]], "O": [[6.27, 3.35, 0.21], [8.34, 1.25, 0.55], [4.4, 4.99, 5.76], [2.46, 10.26, 5.35], [1.15, 2.97, 5.54], [6.34, 9.68, 0.53], [5.16, 4.82, 8.5], [0.57, 2.84, 0.7], [9.64, 6.17, 1.37], [10.04, 7.0, 7.87], [7.2, 5.91, 7.41], [9.04, 9.4, 9.1], [2.08, 0.42, 0.94], [0.72, 8.66, 2.8], [4.61, 1.56, 1.78], [6.1, 8.53, 3.69], [2.36, 6.84, 4.26], [9.48, 4.72, 6.49], [8.66, 3.88, 9.74], [7.84, 8.44, 6.9], [2.16, 1.72, 3.11], [8.29, 3.37, 2.22], [5.02, 7.38, 1.31], [0.64, 5.33, 9.73], [3.11, 3.59, 8.02], [0.7, 7.86, 0.03], [5.96, 2.64, 7.13], [0.83, 8.57, 5.55], [7.11, 0.43, 8.61], [3.68, 3.98, 0.41], [4.55, 0.19, 6.97], [8.87, 2.53, 4.74], [9.03, 6.96, 4.99], [5.74, 3.1, 4.11], [5.08, 5.97, 3.27], [0.48, 3.56, 8.12], [8.72, 8.99, 1.26], [3.77, 7.69, 6.49], [9.79, 10.13, 6.71], [1.76, 1.07, 7.67], [5.52, 8.06, 8.73], [10.39, 4.78, 3.79], [10.0, 0.87, 2.6], [7.36, 6.67, 2.27], [3.53, 2.32, 5.73], [1.8, 6.09, 1.7], [1.78, 5.49, 6.67], [7.3, 5.01, 4.77], [7.17, 0.89, 3.25], [4.45, 1.45, 9.37], [4.61, 0.58, 4.17], [8.77, 9.37, 4.2], [7.6, 6.87, 9.83], [1.6, 9.07, 8.23], [3.05, 6.42, 9.49], [7.15, 0.37, 5.9], [3.53, 9.08, 10.13], [2.77, 4.36, 3.48], [3.15, 9.22, 2.86]], "Si": [[5.91, 7.28, 2.72], [0.64, 6.34, 0.57], [3.83, 0.67, 5.63]]}}, "density": {"method": "The volume that VASP's r²SCAN+rVV10 gave after the learned potential's quench.", "known_error": "It was 4% from the measured density (root mean square) in 45 oxide glasses and dense films.", "g_per_cm3": 3.24}, "thermal_conductivity": {"method": "Calculated by the harmonic theory of Allen and Feldman, in r²SCAN+rVV10 without spin, by our plane-wave PAW DFT code. That relaxed the cell's atoms again at its volume, to 0.003 eV/Å, and found its force constants by perturbation theory, at 500 eV and Γ. They were interpolated to 4×4×4 wavevectors, with the long-ranged forces of the Born charges. A mode's diffusivity sums its couplings to the others by the heat flux, and we gave that sum's delta function a Gaussian's standard deviation of 1.4 meV, which is four spacings of the lower half of the modes. The modes have Bose–Einstein statistics, and the structure is frozen at every temperature. Anharmonicity, the long free paths of sound waves, any electrons' heat and a film's interfaces are left out.", "known_error": "It usually reads low, and it failed its check on films. For about 55 bulk oxide glasses at room temperature, it gave a median 0.8 of the measured value, and 0.65 to 1.1 for eight in ten. About a quarter of those were measured as diffusivities, which we multiplied by our own heat capacities. For 19 oxide and nitride films the median was 0.8 too, but that range was 0.5 to 1.6, and it predicted the changes between one laboratory's films no better than assuming none. In–Zn and In–Ga–Zn oxides read 0.45 to 0.75, and no oxide of Hf or Zr could be checked. Other temperatures are nearly unchecked, and the cold values can be much lower still, as Si₃N₄'s was at 100 K.", "at_300_k_w_per_m_k": 1.23, "along_x_y_and_z_at_300_k_w_per_m_k": [1.19, 1.16, 1.34], "by_temperature_w_per_m_k": {"100 K": 0.53, "150 K": 0.802, "200 K": 0.995, "250 K": 1.13, "300 K": 1.23, "400 K": 1.36, "500 K": 1.43, "600 K": 1.48}}, "dielectric_response": {"method": "Perturbation theory in r²SCAN+rVV10 by our DFT code, on a shifted 2×2×2 mesh, with the ions' part from the harmonic modes at Γ. One soft mode can dominate that part in a cell.", "known_error": "These weren't themselves checked against measurements. In 356 oxide cells both constants were a median 2% above those of a method in VASP, whose static constant erred by about 25% against measured oxides. That one was 1.6 to 1.8 times too high for five of nine films with much La or Zr, and only 0.4 to 0.6 of the four highest measured constants, those of Nb₂O₅, SrTa₂O₆, LaLuO₃ and a bismuth borate.", "electronic_dielectric_constant": 2.78, "static_dielectric_constant": 8.23, "mean_born_charges_e": {"Al": 2.71, "Ge": 3.18, "Mg": 2.11, "O": -1.78, "Si": 3.2}}, "run_times": ["r²SCAN+rVV10 relaxation, perturbation theory with a field and Allen–Feldman sums in our DFT code (98 atoms): 437 s on 16 vCPUs (AMD EPYC)."]}